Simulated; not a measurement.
{"formula": "Sr5SnGe2", "space_group": "I4/mcm", "property": "Mössbauer parameters", "of": {"nucleus": "119Sn"}, "method": {"name": "r²SCAN", "program": "dft", "known_error": "In our tests its isomer shifts missed 27 measured ones by 0.12 mm/s on average, and its splittings were typically a quarter off, and too large for tin(II)."}, "notes": ["The parameters are for atoms at rest. Velocities are for the γ ray of 23.87 keV. The splitting has the sign of eQVzz, for the excited level's tabulated quadrupole moment Q of −132 mb (Stone, IAEA, INDC(NDS)-0833, 2021).", "The isomer shift is against CaSnO₃ or SnO₂, from the density at the nucleus by a straight line that is fitted to the measured shifts of 27 sites. How well it ranks similar crystals hasn't been tested.", "Spin–orbit coupling is left out, which can move the gradients at and beside Sn. In our tests it moved some heavy elements' by next to nothing, and Bi's in Bi₂Se₃ by over half."], "caution": "The crystal's structure or ground state is in some doubt; see the notes after the results.", "values": {"sites": {"Sn": {"isomer_shift_mm_per_s": 1.84, "quadrupole_splitting_mm_per_s": 0.11, "Vzz_1e21_V_per_m2": -1.38, "asymmetry": 0, "Vzz_axis": "along c"}}}, "structure": {"cell": {"a": 8.287, "c": 16.063}, "sites": [["Sr", "4c", 0, 0, 0], ["Sr", "16l", 0.1784, 0.6784, 0.1354], ["Sn", "4a", 0, 0, 0.25], ["Ge", "8h", 0.387, 0.887, 0]], "relaxed_in": "r²SCAN", "starting_structure": "a calculated one from the Alexandria database"}, "ground_state": {"method": "r²SCAN", "program": "dft", "energy_above_hull_meV_per_atom": 0, "magnetic_order": "none"}, "notes_on_the_results": {"notes": ["By Löwdin's projections, Sn's valence shell holds 1.35 s and 3.39 p electrons, of which the p orbital along the axis of Vzz holds 1.12 electrons, and the two across it 1.13 each on average. These counts move charge from anions to cations, so they compare only between sites with like neighbours, and to about 0.03 electron. In our tests an imbalance of under 0.2 electron followed the gradient poorly. In a few test crystals an s electron was worth about +3.6 mm/s of shift, and a p electron −0.4.", "The remaining notes are on the crystal's structure and ground state.", "The ground state's bands, in r²SCAN, touch or overlap only slightly, and that functional can close a real gap."]}, "run_times": {"this_property": ["r²SCAN single point with electric field gradients, 2 runs (16 atoms): 12 s (200 k-points) and 19 s (392 k-points) on 16 vCPUs (AMD EPYC).", "r²SCAN single point (16 atoms, 200 k-points): 17 s on 16 vCPUs (AMD EPYC).", "Together these used 13 vCPU-minutes."]}}